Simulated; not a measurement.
{"formula": "Mn2ZnN", "space_group": "C2/m", "property": "Bader charges", "method": {"name": "r²SCAN, with Bader's analysis of the density", "program": "our DFT code", "known_error": "In our tests on over 100 crystals, our DFT code's and VASP's mean charges of an element differed by 0.01 e in the median, and by about 0.3 e at most, in perchlorates, where our DFT code's match a calculation with all the electrons."}, "notes": ["A Bader charge is not an oxidation state: in a salt it's usually smaller, and in an alloy it also counts how the atoms share the space.", "Our own script averages the atoms' charges, and gives any maximum of the density on a bond between two like atoms of a non-metal or metalloid to those atoms.", "Electrons between the atoms, as in an electride, count as an atom's unless the density has a maximum there.", "The remaining notes are on the crystal's structure and ground state.", "r²SCAN can give a metal moments that are too large, or that the real one lacks, and can choose the wrong order.", "r²SCAN's large moments on Mn made several metals' volumes over 5% too large in our tests."], "caution": "The crystal's structure or ground state is in some doubt; see the notes after the results.", "structure": {"cell": {"a": 4.843, "b": 2.997, "c": 6.767, "beta": 104.31}, "sites": [["Mn", "4i", 0.2275, 0, 0.6761], ["Zn", "2a", 0, 0, 0], ["N", "2d", 0, 0.5, 0.5]], "relaxed_in": "r²SCAN", "starting_structure": "a calculated one from the Alexandria database"}, "values": {"mean_charges_e": {"Mn": 0.93, "Zn": -0.29, "N": -1.58}, "mean_basin_volumes_Å3": {"Mn": 10.7, "Zn": 16.2, "N": 10.0}}, "ground_state": {"method": "r²SCAN", "program": "our DFT code", "energy_above_hull_meV_per_atom": 24, "magnetic_order": "antiferromagnetic"}, "notes_on_the_results": {"notes": ["The remaining notes are on the crystal's structure and ground state.", "The crystal's relaxation began in space group R-3m with 4 atoms in the primitive cell, and didn't keep that symmetry.", "Another structure of this formula, one from OQMD in space group Cmcm, lies 7 meV per atom below the crystal."]}, "run_times": {"this_property": ["Our DFT code, r²SCAN single point with Bader charges (8 atoms, 968 k-points, spin-polarised): 23 s on 16 vCPUs (AMD EPYC)."]}}